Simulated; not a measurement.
{"material": "amorphous Tm₀.₈Y₀.₂O₁.₅ on monolayer WS₂", "family": "amorphous insulators on monolayer channels", "design": {"channel": "WS2", "host": "Tm", "guest": "Y", "share": 0.2, "nitrogen": 0}, "what": "one periodic stack of amorphous Tm₀.₈Y₀.₂O₁.₅ and monolayer WS₂, with two interfaces", "formula": "Tm35W12Y9H8O70S24", "method": "A stack is periodic, with one perfect trigonal prismatic sheet of 12 formula units between the two faces of a film of the insulator. The film was melted and quenched alone by the learned potential PET-MAD, with every mass set to 25 u, and four hydrogens on each face, which extra anions balance (two H₂O in an oxide). Restraints kept it within 21 Å, the anions apart, and each hydrogen on an anion near its face. That potential, with D3's dispersion, laid the sheet on the film and set the stack's height. Then r²SCAN+rVV10 relaxed its atoms for up to about eight steps at Γ, and r²SCAN at one other k-point lined up the sheet and the film's middle by the potentials at their atoms. The insulator's edges are medians over 6 cells of the glass alone, which PET-MAD quenched and r²SCAN relaxed. They are from PBE0 with 1/ε∞ of exact exchange, in one snapshot of PET-MAD's zero-point and 300 K vibrations. The sheet is cut from the 2H crystal, as r²SCAN+rVV10 relaxes that. Its edges are the free sheet's in HSE06, each moved as spin–orbit coupling moves r²SCAN's. The code is our DFT code, but for the crystal, the spin–orbit shifts and the glass's ε∞, which are VASP's.", "check_against_measurements": {"summary": "This method failed its check, against 20 barriers for holes by photoemission on MoS₂ and WS₂ of one or more layers. A change of insulator was 1.31 eV off (root mean square), where 0.5 was allowed and predicting no change gives 1.28. The values were 1.0 eV off, and the worst, one each of TiO₂ and ZnO, 2.5 eV. Three changes of channel on silica were 0.95 eV off, against 0.57. Six conduction edges by internal photoemission were from 0.4 eV too low to 1.4 eV too high. These figures are from before hydrogen was tethered to the anions in the melt. The channel's gap, which the barrier for electrons subtracts, is unchecked, as are the density, the permittivity and the bonds.", "properties": {}}, "known_limit": "Where our DFT code holds a lanthanide's 4f shell in the core, it uses pslibrary's PAW files with an added f projector. That projector was set by agreement with VASP, so a repeat in VASP isn't wholly independent.", "caveats": ["The barriers rest on the dipoles of the film's faces, which the potential and the assumed amount of hydrogen set, and the standard errors leave that out. The potential feels no long-range field, and nothing keeps a film unpolarised. So a stack's barriers are for the film's middle, between faces whose own can differ by 2 eV. An insulator that is grown on a sheet may meet it quite differently, and its screening of the sheet's gap isn't included.", "A stack has a gap if r²SCAN gives it over 0.3 eV at its one k-point. The others are averaged in, and the mean is unsound if they are the majority.", "The learned potential treated Tm as Lu. DFT has Tm with its 4f shell in the core, so the edges leave out any 4f levels.", "By our own rule, a cell is partly crystallised if its cations' strongest Bragg peak is over half a perfect crystal's. Glassy ones have 0.15 to 0.4 of it, and some lie between.", "The hybrid's gaps of these glasses can miss those of real films by about 2 eV either way. Silica's is 9.9 eV against a measured 8.9 (Afanas'ev and Stesmans, 2000).", "The quick quench leaves defects in some films, such as molecules of water, or silicon with under four anions."], "this_stack": {"electron_barrier_ev": 3.33, "hole_barrier_ev": 0.279, "r2scan_gap_at_one_k_point_ev": 1.291}, "mean_of_all_stacks": {"electron_barrier_ev": 3.063, "hole_barrier_ev": 0.546, "percent_with_a_gap": 100.0}, "partly_crystallised": false, "strongest_bragg_peak_of_the_cations": 0.399, "closest_pair_across_without_hydrogen": {"atoms": "S–O", "angstrom": 2.8}, "hydrogens_on_no_anion": 0, "oxygens_with_two_or_more_hydrogens": 0, "quench_ps": 15.3, "structure_from_learned_potential": {"lattice_angstrom": [[10.97, 0.0, 0.0], [-5.485, 9.5, 0.0], [0.0, 0.0, 23.881]], "sites_fractional": [["W", 0.1802, 0.6651, 0.0546], ["S", 0.8444, 0.3306, 0.9901], ["S", 0.8442, 0.3314, 0.1211], ["W", 0.3461, 0.9974, 0.0567], ["S", 0.011, 0.6641, 0.9897], ["S", 0.0123, 0.6632, 0.1185], ["W", 0.1776, 0.1645, 0.0563], ["S", 0.8445, 0.8315, 0.9897], ["S", 0.845, 0.8315, 0.1202], ["W", 0.343, 0.4978, 0.0549], ["S", 0.0107, 0.1656, 0.9919], ["S", 0.0109, 0.1647, 0.1212], ["W", 0.5113, 0.8316, 0.056], ["S", 0.1771, 0.4971, 0.9894], ["S", 0.1783, 0.4992, 0.1207], ["W", 0.5115, 0.3312, 0.0561], ["S", 0.1798, 0.9987, 0.9925], ["S", 0.1774, 0.9967, 0.1217], ["W", 0.6778, 0.664, 0.0553], ["S", 0.3434, 0.3291, 0.9902], ["S", 0.344, 0.3327, 0.1206], ["W", 0.8438, 0.9971, 0.0559], ["S", 0.5115, 0.665, 0.9901], ["S", 0.5099, 0.663, 0.1202], ["W", 0.6774, 0.1642, 0.0557], ["S", 0.3467, 0.8325, 0.99], ["S", 0.3444, 0.8307, 0.1216], ["W", 0.8429, 0.4965, 0.0551], ["S", 0.5094, 0.1641, 0.9901], ["S", 0.5118, 0.1653, 0.1218], ["W", 0.0105, 0.8308, 0.055], ["S", 0.6767, 0.4971, 0.99], ["S", 0.6783, 0.4986, 0.1212], ["W", 0.0116, 0.3329, 0.056], ["S", 0.6781, 0.9977, 0.9905], ["S", 0.6785, 0.9988, 0.1216], ["O", 0.2641, 0.9298, 0.6669], ["Tm", 0.9307, 0.8931, 0.6058], ["O", 0.9088, 0.7082, 0.2287], ["O", 0.0446, 0.319, 0.237], ["Y", 0.8101, 0.0788, 0.3951], ["O", 0.0474, 0.1476, 0.405], ["Tm", 0.7798, 0.6822, 0.7221], ["Tm", 0.4937, 0.053, 0.6899], ["O", 0.0446, 0.1658, 0.5183], ["O", 0.5739, 0.0661, 0.6031], ["Tm", 0.1458, 0.3358, 0.4574], ["O", 0.3834, 0.2944, 0.8454], ["Tm", 0.4107, 0.6821, 0.3963], ["O", 0.8054, 0.3691, 0.578], ["O", 0.2604, 0.9529, 0.3138], ["O", 0.8965, 0.7543, 0.3394], ["Tm", 0.1799, 0.6638, 0.4908], ["Tm", 0.4013, 0.6555, 0.732], ["Y", 0.0188, 0.836, 0.8244], ["Tm", 0.8252, 0.5766, 0.5491], ["O", 0.5515, 0.8463, 0.7825], ["O", 0.9643, 0.2746, 0.6299], ["Tm", 0.4793, 0.393, 0.6562], ["O", 0.5484, 0.5739, 0.7074], ["Y", 0.5241, 0.1837, 0.2997], ["O", 0.1466, 0.9619, 0.4149], ["O", 0.2405, 0.3407, 0.3103], ["Tm", 0.8864, 0.8726, 0.2713], ["Y", 0.1131, 0.4454, 0.3167], ["O", 0.3834, 0.8398, 0.5222], ["Tm", 0.3059, 0.9492, 0.5749], ["O", 0.245, 0.7176, 0.769], ["O", 0.3841, 0.1749, 0.6077], ["Tm", 0.219, 0.192, 0.5679], ["O", 0.0676, 0.0604, 0.8816], ["O", 0.4407, 0.8154, 0.6667], ["O", 0.3318, 0.6907, 0.3029], ["O", 0.5805, 0.0372, 0.2644], ["O", 0.9557, 0.4852, 0.7187], ["O", 0.7878, 0.8681, 0.6815], ["Tm", 0.5032, 0.2887, 0.4395], ["O", 0.8256, 0.8194, 0.7943], ["O", 0.0927, 0.0974, 0.6408], ["O", 0.9944, 0.5601, 0.3369], ["Tm", 0.1795, 0.1109, 0.35], ["O", 0.9401, 0.3279, 0.4652], ["Tm", 0.5749, 0.8553, 0.294], ["O", 0.9875, 0.6298, 0.4518], ["O", 0.8133, 0.8877, 0.4308], ["Tm", 0.197, 0.2489, 0.2297], ["O", 0.6005, 0.2881, 0.6837], ["Tm", 0.8157, 0.3135, 0.6694], ["O", 0.3371, 0.3173, 0.4853], ["Y", 0.8713, 0.2038, 0.5454], ["O", 0.8072, 0.9829, 0.5735], ["Tm", 0.848, 0.4116, 0.4112], ["Tm", 0.1402, 0.3228, 0.6792], ["O", 0.0144, 0.1468, 0.7465], ["O", 0.7079, 0.4933, 0.7805], ["O", 0.3139, 0.3994, 0.6103], ["O", 0.1857, 0.0472, 0.7999], ["O", 0.4549, 0.1288, 0.5003], ["Y", 0.4599, 0.5163, 0.5307], ["O", 0.1541, 0.7081, 0.5821], ["O", 0.3959, 0.2472, 0.3638], ["O", 0.4675, 0.0908, 0.7777], ["Tm", 0.7901, 0.9771, 0.7567], ["O", 0.5485, 0.6472, 0.3424], ["Y", 0.0747, 0.5102, 0.7933], ["O", 0.0463, 0.3343, 0.853], ["Tm", 0.4612, 0.4323, 0.3141], ["O", 0.8005, 0.9979, 0.3052], ["O", 0.9645, 0.6047, 0.8459], ["O", 0.5456, 0.7239, 0.5769], ["O", 0.6141, 0.1951, 0.397], ["O", 0.2896, 0.7896, 0.4183], ["O", 0.7104, 0.0891, 0.7015], ["O", 0.6659, 0.4685, 0.3481], ["O", 0.5689, 0.904, 0.382], ["O", 0.2092, 0.5024, 0.4001], ["O", 0.5441, 0.6536, 0.4578], ["O", 0.3263, 0.2638, 0.7217], ["Tm", 0.5809, 0.2474, 0.5693], ["O", 0.2563, 0.8992, 0.873], ["Tm", 0.0135, 0.9756, 0.4719], ["Tm", 0.1681, 0.0353, 0.7114], ["O", 0.8408, 0.7758, 0.5254], ["Tm", 0.829, 0.5399, 0.2879], ["O", 0.894, 0.6833, 0.6338], ["O", 0.4172, 0.2887, 0.2482], ["O", 0.0871, 0.0531, 0.2656], ["O", 0.6042, 0.4617, 0.5773], ["O", 0.6978, 0.468, 0.465], ["O", 0.1287, 0.9666, 0.5474], ["Y", 0.7206, 0.6618, 0.4036], ["O", 0.73, 0.3314, 0.2596], ["Tm", 0.3946, 0.8906, 0.8141], ["Tm", 0.2817, 0.0963, 0.8832], ["Tm", 0.1717, 0.2512, 0.8091], ["O", 0.2164, 0.5571, 0.6697], ["O", 0.8933, 0.2802, 0.3446], ["Tm", 0.1055, 0.7725, 0.3768], ["Tm", 0.648, 0.9182, 0.6345], ["O", 0.673, 0.7749, 0.2353], ["O", 0.0239, 0.801, 0.7342], ["Tm", 0.6832, 0.8474, 0.5064], ["Tm", 0.3258, 0.6598, 0.5979], ["Tm", 0.0995, 0.6934, 0.6761], ["O", 0.254, 0.5279, 0.5193], ["Y", 0.8188, 0.1935, 0.2586], ["O", 0.2276, 0.4436, 0.7653], ["O", 0.6969, 0.0446, 0.4817], ["Tm", 0.4902, 0.9868, 0.4492], ["Tm", 0.5036, 0.3033, 0.776], ["H", 0.6372, 0.7203, 0.2016], ["H", 0.2273, 0.943, 0.2757], ["H", 0.9399, 0.705, 0.1914], ["H", 0.2981, 0.7563, 0.2974], ["H", 0.9955, 0.3028, 0.8876], ["H", 0.0174, 0.0661, 0.9136], ["H", 0.7811, 0.5133, 0.8079], ["H", 0.9554, 0.5867, 0.8856]]}, "structure_after_r2scan": {"lattice_angstrom": [[10.97, 0.0, 0.0], [-5.485, 9.5, 0.0], [0.0, 0.0, 23.881]], "sites_fractional": [["W", 0.1813, 0.6505, 0.0568], ["S", 0.8446, 0.3165, 0.9908], ["S", 0.845, 0.3162, 0.1229], ["W", 0.3473, 0.9821, 0.0583], ["S", 0.0123, 0.6495, 0.9917], ["S", 0.0134, 0.6488, 0.1215], ["W", 0.1784, 0.1489, 0.0569], ["S", 0.844, 0.8142, 0.9913], ["S", 0.8443, 0.8174, 0.1218], ["W", 0.3436, 0.4821, 0.0551], ["S", 0.0122, 0.1522, 0.9918], ["S", 0.01, 0.1496, 0.1215], ["W", 0.5115, 0.8159, 0.057], ["S", 0.1778, 0.4841, 0.9901], ["S", 0.1797, 0.4828, 0.1224], ["W", 0.512, 0.3155, 0.0568], ["S", 0.1821, 0.982, 0.9934], ["S", 0.1789, 0.9824, 0.1235], ["W", 0.6775, 0.648, 0.0567], ["S", 0.3445, 0.3138, 0.9903], ["S", 0.3453, 0.3177, 0.1213], ["W", 0.8439, 0.9823, 0.0562], ["S", 0.512, 0.65, 0.9903], ["S", 0.5086, 0.6461, 0.1211], ["W", 0.6787, 0.1496, 0.0568], ["S", 0.3465, 0.8174, 0.9911], ["S", 0.3465, 0.8151, 0.1239], ["W", 0.8435, 0.4817, 0.0568], ["S", 0.5109, 0.1483, 0.9912], ["S", 0.5136, 0.1507, 0.1235], ["W", 0.0117, 0.8165, 0.057], ["S", 0.6777, 0.4817, 0.9906], ["S", 0.6769, 0.4814, 0.1228], ["W", 0.0117, 0.3184, 0.0568], ["S", 0.6775, 0.9825, 0.9907], ["S", 0.6787, 0.983, 0.1227], ["O", 0.2621, 0.9333, 0.6601], ["Tm", 0.9445, 0.9154, 0.6083], ["O", 0.8524, 0.6702, 0.2253], ["O", 0.0173, 0.3136, 0.2349], ["Y", 0.8006, 0.0666, 0.3927], ["O", 0.0374, 0.1481, 0.4077], ["Tm", 0.7856, 0.6997, 0.7192], ["Tm", 0.4975, 0.0781, 0.677], ["O", 0.0613, 0.1858, 0.5208], ["O", 0.6417, 0.1218, 0.6008], ["Tm", 0.1631, 0.343, 0.4569], ["O", 0.3943, 0.2967, 0.8481], ["Tm", 0.4061, 0.6711, 0.4114], ["O", 0.8293, 0.3979, 0.5802], ["O", 0.241, 0.9494, 0.3097], ["O", 0.8874, 0.754, 0.3336], ["Tm", 0.1461, 0.6397, 0.4912], ["Tm", 0.4131, 0.675, 0.7252], ["Y", 0.0019, 0.8376, 0.8228], ["Tm", 0.8451, 0.5982, 0.5555], ["O", 0.5611, 0.8613, 0.7772], ["O", 0.9701, 0.2801, 0.6309], ["Tm", 0.4936, 0.4058, 0.6573], ["O", 0.5585, 0.5921, 0.7047], ["Y", 0.4906, 0.1688, 0.3005], ["O", 0.1315, 0.9549, 0.4137], ["O", 0.1897, 0.2996, 0.3065], ["Tm", 0.8634, 0.8607, 0.2646], ["Y", 0.0978, 0.4379, 0.3162], ["O", 0.3884, 0.8442, 0.5219], ["Tm", 0.3011, 0.9537, 0.5684], ["O", 0.2512, 0.7317, 0.764], ["O", 0.4115, 0.1816, 0.6087], ["Tm", 0.2361, 0.2038, 0.5688], ["O", 0.0478, 0.9973, 0.8962], ["O", 0.451, 0.845, 0.6579], ["O", 0.3072, 0.6737, 0.2958], ["O", 0.5589, 0.0263, 0.2666], ["O", 0.9685, 0.4951, 0.7192], ["O", 0.8034, 0.8932, 0.6814], ["Tm", 0.4911, 0.2804, 0.435], ["O", 0.8235, 0.8341, 0.7923], ["O", 0.1159, 0.115, 0.6451], ["O", 0.977, 0.551, 0.339], ["Tm", 0.1477, 0.0948, 0.3468], ["O", 0.9938, 0.3971, 0.4719], ["Tm", 0.5489, 0.8392, 0.2976], ["O", 0.9647, 0.6368, 0.4488], ["O", 0.8137, 0.8914, 0.4308], ["Tm", 0.1743, 0.2399, 0.226], ["O", 0.6149, 0.3132, 0.6909], ["Tm", 0.8198, 0.3236, 0.6686], ["O", 0.3494, 0.3275, 0.4882], ["Y", 0.8843, 0.2239, 0.5474], ["O", 0.8213, 0.0006, 0.5713], ["Tm", 0.8482, 0.4175, 0.4184], ["Tm", 0.1503, 0.3404, 0.6775], ["O", 0.026, 0.1794, 0.7491], ["O", 0.7234, 0.5184, 0.7835], ["O", 0.3269, 0.4107, 0.6088], ["O", 0.1751, 0.0541, 0.8052], ["O", 0.4401, 0.1207, 0.4992], ["Y", 0.4779, 0.5274, 0.534], ["O", 0.1406, 0.7067, 0.5762], ["O", 0.3609, 0.2354, 0.3636], ["O", 0.4391, 0.0918, 0.7627], ["Tm", 0.8041, 0.0037, 0.7558], ["O", 0.5431, 0.6505, 0.344], ["Y", 0.09, 0.5266, 0.7925], ["O", 0.0865, 0.3637, 0.8563], ["Tm", 0.4115, 0.4256, 0.3235], ["O", 0.7838, 0.9871, 0.3033], ["O", 0.987, 0.6249, 0.8482], ["O", 0.5575, 0.7378, 0.577], ["O", 0.5599, 0.1583, 0.3873], ["O", 0.2659, 0.7633, 0.4192], ["O", 0.7109, 0.1036, 0.7046], ["O", 0.6447, 0.4588, 0.3611], ["O", 0.5587, 0.8883, 0.3864], ["O", 0.2518, 0.4735, 0.3834], ["O", 0.5643, 0.657, 0.461], ["O", 0.3397, 0.2837, 0.7269], ["Tm", 0.6043, 0.272, 0.5571], ["O", 0.3265, 0.9377, 0.8809], ["Tm", 0.0131, 0.9836, 0.474], ["Tm", 0.1939, 0.0467, 0.7146], ["O", 0.8468, 0.79, 0.528], ["Tm", 0.7987, 0.524, 0.2945], ["O", 0.9017, 0.7016, 0.6368], ["O", 0.3986, 0.3091, 0.2494], ["O", 0.0674, 0.0355, 0.2559], ["O", 0.6216, 0.478, 0.5806], ["O", 0.691, 0.4061, 0.4779], ["O", 0.1302, 0.979, 0.5479], ["Y", 0.721, 0.675, 0.4002], ["O", 0.702, 0.3191, 0.2635], ["Tm", 0.4077, 0.9096, 0.8053], ["Tm", 0.2781, 0.0944, 0.8829], ["Tm", 0.2027, 0.283, 0.8039], ["O", 0.2304, 0.5779, 0.6638], ["O", 0.8789, 0.2753, 0.3495], ["Tm", 0.0971, 0.7697, 0.3747], ["Tm", 0.6663, 0.9462, 0.6345], ["O", 0.6477, 0.7758, 0.2294], ["O", 0.0338, 0.8178, 0.7342], ["Tm", 0.6899, 0.8615, 0.5075], ["Tm", 0.3424, 0.685, 0.5913], ["Tm", 0.1057, 0.7039, 0.6748], ["O", 0.2868, 0.5555, 0.5032], ["Y", 0.794, 0.1855, 0.2641], ["O", 0.2483, 0.4708, 0.7617], ["O", 0.707, 0.0685, 0.4772], ["Tm", 0.4813, 0.9828, 0.4475], ["Tm", 0.5215, 0.3169, 0.7766], ["H", 0.606, 0.6807, 0.216], ["H", 0.2016, 0.937, 0.2725], ["H", 0.8963, 0.6607, 0.1921], ["H", 0.2768, 0.737, 0.2815], ["H", 0.0302, 0.3245, 0.8893], ["H", 0.9776, 0.9944, 0.9206], ["H", 0.8, 0.5337, 0.8081], ["H", 0.9862, 0.6103, 0.8881]]}, "definitions": "The barrier for holes is the channel's valence edge less the insulator's, and that for electrons is the insulator's conduction edge less the channel's. By our own rule, the glass's valence edge passes over one filled level for every 20 anions, which in oxides usually puts it 0.2 to 0.7 eV under the highest, and with nitrogen can put it further. Its conduction edge passes over up to as many empty levels that are spread over fewer than ten atoms.", "run_times": ["r²SCAN and HSE06 on the channel in our DFT code, 2 runs (3 to 12 atoms): 22 to 28 s each on 16 vCPUs (AMD EPYC, Intel Xeon).", "melt, quench and vibrations of the glass with PET-MAD, 6 runs (100 atoms): 1,908 to 2,593 s each on 4 vCPUs (AMD EPYC).", "r²SCAN relaxation of the glass in our DFT code, 6 runs (100 atoms): 196 to 420 s each on 16 vCPUs (AMD EPYC).", "levels of the glass in our DFT code, once with HSE06 and twice with dielectric-dependent PBE0, 6 runs (100 atoms): 284 to 430 s each on 16 vCPUs (AMD EPYC, Intel Xeon).", "melt and quench of the film with PET-MAD, 16 runs (122 atoms): 1,305 to 2,441 s each on 4 vCPUs (AMD EPYC).", "relaxation of the sheet on the film with PET-MAD and D3, 16 runs (158 atoms): 362 to 677 s each on 4 vCPUs (AMD EPYC, Intel Xeon).", "r²SCAN+rVV10 relaxation of the stack in our DFT code, 16 runs (158 atoms): 66 to 183 s each on 16 vCPUs (AMD EPYC, Intel Xeon)."]}